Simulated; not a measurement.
{"formula": "PdGa", "space_group": "P2_13", "property": "surface energy and work function", "of": {"face": "(1 1 1)", "terminations": ["half a plane of Ga, with Pd at 0.29 Å beneath it as cut", "half a plane of Ga, with 3 Pd at 0.93 Å beneath it as cut"]}, "method": {"name": "r²SCAN on a slab", "program": "dft", "known_error": "In our r²SCAN tests, work functions were 0.2 eV too low on average and up to 0.7 (37 faces of 16 crystals), and five elements' mean surface energies within 21% of measurement; compounds' are untested."}, "notes": ["The surface stress is rough: in our test on one face of a metal, it went from 0.8 to 1.9 N/m with the mesh and the thickness.", "The cut leaves half of one plane on each side, and a face that ends in a whole plane can have very different values.", "The cut breaks 30.0 Pd–Ga (2.54 to 2.71 Å), 14.4 Ga–Ga (3.04 Å) and 14.4 Pd–Pd (3.01 Å) bonds per nm², for the two new faces together.", "The slab's two sides differ, so its energy and stress are their means, and any pair of numbers is in the order of the terminations.", "The slab is bare and stoichiometric. A learned potential (PET-OMat) chose its cut and starting positions, from which r²SCAN relaxed it, with its middle held. A reconstruction may have been missed, and no other thickness was tried."], "caution": "The crystal's structure or ground state is in some doubt; see the notes after the results.", "values": {"mean_surface_energy_J_per_m2": 1.38, "work_function_eV": [4.39, 4.65], "mean_tensile_surface_stress_averaged_over_directions_N_per_m": 0.9, "outer_atoms_move_out_from_slab_middle_A": [{"Ga": 0.02}, {"Ga": -0.13}]}, "structure": {"cell": {"a": 4.905}, "sites": [["Pd", "4a", 0.3581, 0.3581, 0.3581], ["Ga", "4a", 0.6571, 0.6571, 0.6571]], "relaxed_in": "r²SCAN", "starting_structure": "a measured one from the Crystallography Open Database", "slab": {"atoms": 64, "thickness_A": 11.3, "surface_cell": {"a": 6.94, "b": 12.01, "gamma": 90.0}}}, "ground_state": {"method": "r²SCAN", "program": "dft", "energy_above_hull_meV_per_atom": 0, "magnetic_order": "none"}, "notes_on_the_results": {"notes": ["Another cut of this face gives 1.37 J/m², as the mean of its two sides.", "The remaining notes are on the crystal's structure and ground state.", "Learned potentials relaxed some other structures of this formula and put them higher, and DFT didn't calculate them, so one may still be lower."]}, "run_times": {"this_property": ["The learned potential PET-OMat, first guess at the structure, which DFT may not use (8 atoms): 8 s on 4 vCPUs (AMD EPYC).", "The learned potential PET-OMat, screening and relaxations of candidate slabs, 3 runs (at most 112 atoms): from 38 s (1 face) to 2.2 min (8 faces) on 16 vCPUs (AMD EPYC), summing to 4.0 min.", "r²SCAN relaxation in a fixed cell, 4 runs (cell with vacuum, 4 steps): from 4.2 min (24 atoms, 64 k-points) to 42 min (64 atoms, 18 k-points) on 16 vCPUs, summing to 56 min.", "r²SCAN single point, 5 runs: from 65 s (32 atoms, 64 k-points, cell with vacuum) to 15 min (64 atoms, 40 k-points, cell with vacuum) on 16 vCPUs, summing to 23 min.", "r²SCAN single point, 3 runs (8 atoms): from 2.9 min (2,016 k-points) to 5.6 min (1,472 k-points) on 4 vCPUs (Intel Xeon), summing to 12 min.", "Together these used 23 vCPU-hours.", "These runs were for 4 cuts of its faces together."]}}